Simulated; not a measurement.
{"title": "A matched pair for the selective deposition of HfO₂: HfCl₄, with EtOH as the inhibitor, on Cu(111) and on hydroxylated Si₃N₄", "precursor": "HfCl₄ [hafnium tetrachloride]", "inhibitor": "EtOH [ethanol]", "co-reactant": "H₂O [water]", "series": ["Selective deposition: HfCl₄ [hafnium tetrachloride], after each inhibitor, on two surfaces. The first is bare Cu(111), and the second is β-Si₃N₄(0001) with 6.0 OH and 6.0 NH per nm²", "Selective deposition: HfCl₄ [hafnium tetrachloride], after EtOH [ethanol], on two surfaces. The first is bare Cu(111), and the second is each member in turn"], "method": "Plane-wave PAW DFT, on periodic slabs. Learned potentials quenched any glass and proposed the poses and paths, and r²SCAN+rVV10 refined the lowest, so it gives the structures, bond lengths and charges. The other functionals' energies are single points on those structures, with hybrids only where the slab has a gap. A lower pose or path may exist, and only a few sorts of first reaction were searched. On a layer those were up to three sorts at what is left of the surface, and one attack on the inhibitor.", "known_errors": "Such calculations failed our test of whether they predict a measured selectivity. A kinetic rule, which we fixed beforehand, turned their energies into a call of growth on one surface, on the other, or with no selectivity. It was right for 22 of 50 published cases (44%), where always saying “no selectivity” is right for 25. Of the 25 selective cases it got 6 and had 3 backwards, and it called 9 of the other 25 selective. Where all the functionals agreed it was right for 19 of 38. On 24 further cases it got 11, as does that same guess. This tests the slabs, the energies and that rule together, and says nothing of any one energy's accuracy. The simpler comparisons of rates that are given here weren't tested themselves, and neither they nor the methods' agreement should be read as a forecast of whether or where a film grows. Each surface is one small, ideal patch, which is taken to stay as it is. A rate is that of the most reactive site that was found, however scarce, so a face with few such sites can seem as reactive as one with many. Steps, grain boundaries, dirt, later reactions, the precursor's decomposition in the gas and the growth of nuclei are left out, so a ratio of first steps' rates isn't a film's selectivity. This method's transition states missed our check against measurements: r²SCAN+rVV10 put 18 of 19, mostly of small molecules on silicon and metals, lower against the gas than experiments do, and was off by 0.38 eV on average (76% of their mean size, or 3.7 decades in a rate at 250 °C), and rev-vdW-DF2 by 0.30 eV (59%). A second check judged r²SCAN+rVV10's mean errors by pass marks that we fixed beforehand. Its measurements are mostly of small molecules, and its desorptions mostly of weakly bound ones, near 200 K. The 55 free-energy barriers to desorption from metals were 22% off, mostly too high, which passes, but is no better than guessing one value for all (rev-vdW-DF2 was 30% off, mostly too low, and misses). Without Au and Ag r²SCAN+rVV10's error is 32%, which would miss. The 31 on bare oxides and graphite were 18% off, which passes (rev-vdW-DF2 was 29% off, and misses). The 20 prefactors of desorption were 1.5 decades off, mostly too high, which only just passes, but is no better than guessing one value for all. The 16 free-energy barriers to a first reaction on metals were 26% off, mostly too low, which misses (rev-vdW-DF2 was 26% off, mostly too low, and misses). The 14 free-energy barriers to a layer's decomposition on metals were 51% off, mostly too high, which misses, and is no better than guessing one value for all (rev-vdW-DF2 was 50% off, and misses). The worst was four times too high, in a perfect layer that left its fragments no free site, and 3 more layers gave no value. The 10 chances that a precursor reacts at a collision were 4.2 decades off, too high in 8, which misses, and is no better than guessing one value for all (rev-vdW-DF2 was 4.0 decades off, too high in 8, and misses). About half of those references are our estimates from the dose that saturates a face, whereas the calculation is for its best site. The 12 chances that H₂ or CH₄ reacts at a collision with a metal were 1.6 decades off, too high in 12, which passes (rev-vdW-DF2 was 1.0 decades off, too high in 10, and passes). The 43 full layers' densities were 27% off, which misses. On metals the outcome was right for 42 of 43 molecules that react on heating, and 18 of 27 that leave whole, which misses. Another 5 of its slowest cases hadn't ended. No rate was checked for a precursor of Mo, Ru or Hf, on a native oxide, or for any precursor on a layer. The hydroxylated Si₃N₄ slab isn't in its lowest form. The values here count from the slab as it was prepared, unless they say otherwise.", "definitions": "Energies are electronic ones, in eV, with no zero-point term. A binding energy, a top and a reaction energy count from the surface and the molecule apart, and are negative where they lie lower. A reaction's top is its highest saddle, or what stands in for one, and its products may lie higher still. Its barrier is that top above the whole molecule's bound state, as it's given. No barrier was searched between that state and the gas or a path's start, so the desorption barrier is taken as the binding's size. A reaction's values are those of the site where its path was followed, and its product may lie lower at another. A table of the fastest reaction's rates takes each method's own fastest at each temperature. But on a layer each reaction's way in from the gas was followed too, and gives the top where it's the harder step. A layer's loss counts from the intact layer, with any co-reactant apart. It's that of one of the better-held molecules, so a weaker one may go sooner, and the last ones later. A method that has no value for it is given r²SCAN+rVV10's in the fates. Those and the uptakes are a freshly dosed layer's, before any co-reactant. A star marks what is bound to the surface, and ·H a molecule or ligand that has taken up a hydrogen.", "rates": {"about": "Rates are by transition-state theory, from each named method's energies on r²SCAN+rVV10's structures, with a value for each temperature. The spread is the range of the methods' logarithms. rev-vdW-DF2 and optB88-vdW are close kin, so their agreement shows little. Gases are ideal, with their translation, rigid rotation, symmetry number and spin. Calculated vibrations are r²SCAN+rVV10's harmonic ones, of the whole molecule and of the surface's light atoms that it engages. A small imaginary one counts as real, and any under 50 cm⁻¹ is raised to that. Vibrations from the clean face are r²SCAN+rVV10's harmonic ones for the same sort of state without the inhibitor, so they leave out any entropy that crowding takes. Estimated vibrations come from a rule of ours, which turns a gas's rigid motions into soft vibrations and is fitted to calculated ones, so their prefactors are only typical ones. On 919 calculated states, most of them outside that fit, it misses the free energy's thermal part by 12% on average (about 13-fold in a rate at 280 °C), and by far more with bulky ligands, so it's shifted to match a like calculated state where there is one. Every site is taken to cover 0.2 nm², to match the calculated one, to ignore its neighbours and to trap each molecule that strikes it while it's empty. Desorption follows from that by detailed balance. “At once” marks a constant over kT/h, about 10¹³ s⁻¹, where this theory fails and no spread is given. A reaction's rate is how fast an unreacted site is converted for good, if that were its only reaction. A product can fall back until its by-product leaves, or until a further step uses it up, which is assumed to take a second. Only the time that a site spends unreacted is counted, so a rate can exceed that step's. A layer's group that leaves as a molecule counts as lost only once it's in the gas. An H atom that splits off an arriving molecule on a metal is assumed not to return. The rate includes the wait for a molecule, so it can't exceed the collisions, and methods that all reach that limit may still differ on the barrier. Tunnelling, other conformers and a weakly bound molecule's free gliding are left out, so the spread isn't the whole error. These are single steps on an ideal face, and not rates of growth.", "celsius": [150, 250, 350], "pressures_Pa": {"precursor": 10, "inhibitor": 100, "co-reactant": 100}}, "surfaces": {"Cu(111)": {"is": "bare Cu(111)", "work_function_eV": {"r²SCAN+rVV10": 4.93}}, "hydroxylated Si₃N₄": {"is": "β-Si₃N₄(0001) with 6.0 OH and 6.0 NH per nm²", "note": "The crystal's own narrow channels run straight through the slab, to its held back. Its lowest empty level lies at its back.", "slab's_band_edges_from_the_vacuum_eV": {"r²SCAN+rVV10": {"highest_filled": -6.61, "lowest_empty": -1.92}, "HSE06-D3(BJ)": {"highest_filled": -7.25, "lowest_empty": -2.17}}}}, "precursor_on_the_clean_surfaces": {"Cu(111)": {"cell": "0.88 nm², 64 atoms before the gas, 4×4 k-points and 510 eV", "whole_molecule": {"held_by": "4 bonds between its Hf and the face's Cu and 3 bonds between its Cl and the face's Cu", "shortest_distances_Å": {"its Hf to the face's Cu": 2.51, "its Cl to the face's Cu": 2.43}, "its_most_stretched_bond": "Hf–Cl, by 8%", "bader_charge_of_the_bound_molecule_e": -0.3, "binding_energy_eV": {"r²SCAN+rVV10": -1.24, "rev-vdW-DF2": -0.72, "optB88-vdW": -0.78, "spread": "0.52 eV (42%)"}, "vibrations": "calculated", "desorption": {"log10_prefactor_per_second_at_250_C": 16.5, "log10_rate_constant_per_second": {"r²SCAN+rVV10": [3.0, 5.6, 7.4], "rev-vdW-DF2": [9.2, 10.6, 11.6], "optB88-vdW": [8.5, 10.1, 11.1], "spread": [6.2, 5.0, 4.2]}}}, "fastest_reaction_by_r²SCAN+rVV10_at_250_C": {"equation": "HfCl₄ → HfCl₃* + Cl*", "doubts": ["Some of these results are doubtful; see the notes after them."], "sort": "scission of its Hf–Cl bond", "lengths_at_its_top_Å": {"Hf–Cl, parting": 2.95}, "bader_charge_of_the_gas's_atoms_at_its_end_e": -0.21, "reaction_energy_eV": {"r²SCAN+rVV10": -1.19, "rev-vdW-DF2": -0.71, "optB88-vdW": -0.77, "spread": "0.48 eV (40%)"}, "vibrations": "calculated", "log10_prefactor_per_second_at_250_C": 12.8, "notes_on_the_results": {"doubts": ["By r²SCAN+rVV10 at 250 °C its product mostly falls back, so its rate rests on the assumed further step, and would be higher if that is quicker, as when its parts move apart on the metal or one of them desorbs."]}}}, "hydroxylated Si₃N₄": {"cell": "1.50 nm², 150 atoms before the gas, 1×1 k-points and 540 eV", "doubts": ["Some of these results are doubtful; see the notes after them."], "whole_molecule": {"held_by": "1 bond between its Hf and the face's O and 4 hydrogen bonds between its Cl and the face's H", "shortest_distances_Å": {"its Hf to the face's O": 1.94, "its Cl to the face's H": 2.16}, "its_most_stretched_bond": "Hf–Cl, by 8%", "bader_charge_of_the_bound_molecule_e": -0.16, "binding_energy_eV": {"r²SCAN+rVV10": -1.52, "rev-vdW-DF2": -1.25, "optB88-vdW": -1.51, "HSE06-D3(BJ)": -1.66, "ωB97M-V": -1.65, "spread": "0.41 eV (27%)"}, "vibrations": "calculated", "desorption": {"log10_prefactor_per_second_at_250_C": 17.3, "log10_rate_constant_per_second": {"r²SCAN+rVV10": [0.6, 3.8, 5.9], "rev-vdW-DF2": [3.7, 6.3, 8.0], "optB88-vdW": [0.6, 3.8, 6.0], "HSE06-D3(BJ)": [-1.1, 2.4, 4.8], "ωB97M-V": [-1.1, 2.4, 4.8], "spread": [4.8, 3.9, 3.2]}}}, "fastest_reaction_by_r²SCAN+rVV10_at_250_C": {"equation": "O–H* + HfCl₄ → O–HfCl₃* + HCl", "doubts": ["Some of these results are doubtful; see the notes after them."], "sort": "exchange of its Cl with the face's O–H", "lengths_at_its_top_Å": {"O–H, parting": 1.01, "H–Cl, forming": 1.93, "Hf–O, forming": 2.29}, "reaction_energy_with_the_by_product_in_the_gas_eV": {"r²SCAN+rVV10": 0.27, "rev-vdW-DF2": 0.43, "optB88-vdW": 0.24, "HSE06-D3(BJ)": 0.17, "ωB97M-V": 0.06, "spread": "0.37 eV (137%)"}, "the_same_with_the_product_settled_to_a_lower_form_which_the_rates_do_not_use_eV": {"r²SCAN+rVV10": -0.07, "rev-vdW-DF2": -0.03, "optB88-vdW": -0.2, "HSE06-D3(BJ)": -0.26, "ωB97M-V": -0.2, "spread": "0.23 eV"}, "desorption_barrier_of_the_by_product_eV": {"r²SCAN+rVV10": 0.41, "rev-vdW-DF2": 0.35, "optB88-vdW": 0.41, "HSE06-D3(BJ)": 0.4, "ωB97M-V": 0.39, "spread": "0.06 eV (15%)"}, "vibrations": "calculated", "log10_prefactor_per_second_at_250_C": 12.3, "notes_on_the_results": {"doubts": ["Another proposed path, which might be lower, came to nothing in DFT.", "A path with a saddle 0.22 eV lower was passed over, for its poorer product or its other stages."]}}, "other_reactions": [{"equation": "N–H* + HfCl₄ → N–HfCl₃* + HCl", "doubts": ["Some of these results are doubtful; see the notes after them."], "r²SCAN+rVV10": {"reaction_energy_with_the_by_product_in_the_gas_eV": 0.58, "the_same_with_the_product_settled_to_a_lower_form_which_the_rates_do_not_use_eV": 0.41}, "notes_on_the_results": {"doubts": ["Another proposed path, which might be lower, came to nothing in DFT.", "A stretch of its way has no located saddle, and a higher one may lie there."]}}], "notes_on_the_results": {"doubts": ["One of the face's protons moved to, or well towards, another atom under the bound molecule. The binding includes that, and no barrier to it was searched for."]}}}, "inhibitor_on_the_clean_surfaces": {"Cu(111)": {"cell": "0.88 nm², 64 atoms before the gas, 4×4 k-points and 540 eV", "whole_molecule": {"held_by": "1 bond between its O and the face's Cu", "shortest_distances_Å": {"its O to the face's Cu": 2.19}, "bader_charge_of_the_bound_molecule_e": 0.0, "binding_energy_eV": {"r²SCAN+rVV10": -0.65, "rev-vdW-DF2": -0.46, "optB88-vdW": -0.53, "spread": "0.19 eV (29%)"}, "vibrations": "calculated", "desorption": {"log10_prefactor_per_second_at_250_C": 15.9, "log10_rate_constant_per_second": {"r²SCAN+rVV10": [9.3, 10.6, 11.4], "rev-vdW-DF2": [11.5, 12.3, 12.9], "optB88-vdW": [10.6, 11.7, 12.3], "spread": [2.2, 1.7, 1.5]}}}, "fastest_reaction_by_r²SCAN+rVV10_at_250_C": {"equation": "EtOH → OEt* + H*, by O–H scission", "doubts": ["Some of these results are doubtful; see the notes after them."], "sort": "scission of its O–H bond", "lengths_at_its_top_Å": {"O–H, parting": 1.39}, "bader_charge_of_the_gas's_atoms_at_its_end_e": -0.89, "reaction_energy_eV": {"r²SCAN+rVV10": -0.92, "rev-vdW-DF2": -0.46, "optB88-vdW": -0.5, "spread": "0.46 eV (50%)"}, "vibrations": "calculated", "log10_prefactor_per_second_at_250_C": 12.9, "notes_on_the_results": {"doubts": ["By r²SCAN+rVV10 at 250 °C its H could return within a second, so its rate holds only if that H is carried off.", "Its reaction energy is that of a lower form of the product, to which no way was calculated."]}}, "other_reactions": [{"equation": "EtOH → C₂H₅O* + H*, by C–H scission", "doubts": ["Some of these results are doubtful; see the notes after them."], "r²SCAN+rVV10": {"reaction_energy_eV": 0.14}, "notes_on_the_results": {"doubts": ["Its reaction energy is that of a lower form of the product, to which no way was calculated."]}}]}, "hydroxylated Si₃N₄": {"cell": "1.50 nm², 150 atoms before the gas, 1×1 k-points and 540 eV", "whole_molecule": {"held_by": "2 hydrogen bonds between its O and the face's H and 1 hydrogen bond between its H and the face's O", "shortest_distances_Å": {"its O to the face's H": 1.71, "its H to the face's O": 1.89}, "bader_charge_of_the_bound_molecule_e": 0.04, "binding_energy_eV": {"r²SCAN+rVV10": -0.79, "rev-vdW-DF2": -0.73, "optB88-vdW": -0.83, "HSE06-D3(BJ)": -0.74, "ωB97M-V": -0.76, "spread": "0.10 eV (13%)"}, "vibrations": "calculated", "desorption": {"log10_prefactor_per_second_at_250_C": 16.7, "log10_rate_constant_per_second": {"r²SCAN+rVV10": [8.6, 10.1, 11.2], "rev-vdW-DF2": [9.3, 10.7, 11.7], "optB88-vdW": [8.1, 9.7, 10.9], "HSE06-D3(BJ)": [9.1, 10.6, 11.5], "ωB97M-V": [8.9, 10.4, 11.4], "spread": [1.2, 1.0, 0.8]}}}, "fastest_reaction_by_r²SCAN+rVV10_at_250_C": {"equation": "OH* + EtOH → OEt* + H₂O", "sort": "condensation of its O–H with the face's O–H group", "lengths_at_its_top_Å": {"O–H, parting": 1.15, "Si–O, parting": 1.91, "H–O, forming": 1.24, "Si–O, forming": 1.95}, "reaction_energy_with_the_by_product_in_the_gas_eV": {"r²SCAN+rVV10": -0.08, "rev-vdW-DF2": -0.08, "optB88-vdW": -0.16, "HSE06-D3(BJ)": -0.11, "ωB97M-V": -0.15, "spread": "0.08 eV"}, "desorption_barrier_of_the_by_product_eV": {"r²SCAN+rVV10": 0.55, "rev-vdW-DF2": 0.45, "optB88-vdW": 0.51, "HSE06-D3(BJ)": 0.46, "ωB97M-V": 0.52, "spread": "0.10 eV (18%)"}, "vibrations": "calculated", "log10_prefactor_per_second_at_250_C": 12.0}, "other_reactions": [{"equation": "EtOH → OEt* + H*, by O–H scission, opening one of the face's Si–N bonds", "r²SCAN+rVV10": {"reaction_energy_eV": 0.31}, "notes_on_the_results": {"doubts": ["At 250 °C its product mostly falls back."]}}]}}, "inhibitor_layers": {"Cu(111)": {"form": "a layer of C₂H₅O from EtOH, held by O–Cu bonds (EtOH → C₂H₅O* + ½ H₂)", "molecules_in_the_cell": 7, "molecules_per_nm2": 4.7, "height_Å": 4.3, "bonds_to_the_face": {"O–Cu": {"for_each_molecule": 3.0, "mean_Å": 2.03}}, "share_of_the_face_hidden_from_above": 0.85, "widest_opening_from_above_Å": 1.5, "widest_opening_with_one_missing_Å": 2.9, "energy_of_adding_the_first_eV": {"r²SCAN+rVV10": -0.61, "rev-vdW-DF2": -0.32, "optB88-vdW": -0.41, "spread": "0.29 eV (48%)"}, "loss_by_heat": {"equation": "C₂H₅O* → C₂H₄O + H*", "reaction_energy_with_the_by_product_in_the_gas_eV": {"r²SCAN+rVV10": 1.18, "rev-vdW-DF2": 0.93, "optB88-vdW": 1.08, "spread": "0.25 eV (21%)"}, "vibrations": "calculated", "log10_rate_per_molecule_per_second": {"r²SCAN+rVV10": [2.8, 4.9, 6.3], "rev-vdW-DF2": [3.7, 5.6, 6.9], "optB88-vdW": [3.3, 5.3, 6.6], "spread": [0.9, 0.7, 0.6]}}, "loss_by_H₂O": {"equation": "C₂H₅O* + H₂O → EtOH + OH*", "doubts": ["Some of these results are doubtful; see the notes after them."], "reaction_energy_with_the_by_product_in_the_gas_eV": {"r²SCAN+rVV10": 0.48, "rev-vdW-DF2": 0.4, "optB88-vdW": 0.47, "spread": "0.08 eV (17%)"}, "vibrations": "calculated", "log10_rate_per_molecule_per_second": {"r²SCAN+rVV10": [1.3, 2.4, 2.9], "rev-vdW-DF2": [2.3, 3.0, 3.1], "optB88-vdW": [1.5, 2.5, 3.1], "spread": [1.0, 0.6, 0.2]}, "notes_on_the_results": {"doubts": ["This is of H₂O's binding. The face has rearranged under the bound molecule, in that 2 of its Cu–O bonds parted. The binding includes that, and no barrier to it was searched for."]}}}, "hydroxylated Si₃N₄": {"no_layer": "No layer was built, since by r²SCAN+rVV10 the whole molecule leaves within a second even at 100 °C, and no reaction that was found would leave a lasting product within an hour at 1 kPa and up to 400 °C."}}, "precursor_on_a_full_layer": {"Cu(111)": {"note": "These take the layer as given, though r²SCAN+rVV10 doesn't show it to stay at 150 or 250 or 350 °C.", "cell": "1.48 nm², with 164 atoms in the slab and its layer, 2×2 k-points and a cutoff of 540 eV", "whole_molecule": {"held_by": "no bond or hydrogen bond, going by distances", "shortest_distances_Å": {"its Hf to an inhibitor's H": 3.22}, "height_of_its_Hf_above_the_undisturbed_layer's_highest_heavy_atom_Å": 3.3, "bader_charge_of_the_bound_molecule_e": 0.0, "binding_energy_eV": {"r²SCAN+rVV10": -0.37, "rev-vdW-DF2": -0.31, "optB88-vdW": -0.48, "spread": "0.17 eV (46%)"}, "vibrations": "estimated", "desorption": {"log10_rate_constant_per_second": {"r²SCAN+rVV10": ["at once", "at once", "at once"], "rev-vdW-DF2": ["at once", "at once", "at once"], "optB88-vdW": [12.1, 12.9, "at once"]}}}}}, "precursor_on_a_layer_with_one_molecule_missing": {"Cu(111)": {"note": "These take the layer as given, though r²SCAN+rVV10 doesn't show it to stay at 150 or 250 or 350 °C.", "cell": "1.48 nm², with 156 atoms in the slab and its layer, 2×2 k-points and a cutoff of 540 eV", "doubts": ["Some of these results are doubtful; see the notes after them."], "not_searched": ["No further reaction was searched, since in the learned potential the precursor reacts freely with the face itself."], "whole_molecule": {"held_by": "bonding of its Hf to an inhibitor's O, bonding of its Hf to the face's Cu and bonding of its Cl to the face's Cu", "shortest_distances_Å": {"its Cl to the face's Cu": 2.37, "its Hf to the face's Cu": 2.85, "its Hf to an inhibitor's O": 1.89}, "height_of_its_Hf_above_the_undisturbed_layer's_highest_heavy_atom_Å": -0.5, "bader_charge_of_the_bound_molecule_e": -0.17, "binding_energy_eV": {"r²SCAN+rVV10": -2.54, "rev-vdW-DF2": -2.11, "optB88-vdW": -2.31, "spread": "0.43 eV (17%)"}, "vibrations": "estimated", "desorption": {"log10_prefactor_per_second_at_250_C": 16.8, "log10_rate_constant_per_second": {"r²SCAN+rVV10": [-12.6, -7.0, -3.2], "rev-vdW-DF2": [-7.6, -2.9, 0.3], "optB88-vdW": [-9.9, -4.8, -1.3], "spread": [5.0, 4.1, 3.5]}}}, "fastest_reaction_by_r²SCAN+rVV10_at_250_C": {"equation": "HfCl₄ → HfCl₃* + Cl*", "doubts": ["Some of these results are doubtful; see the notes after them."], "sort": "scission of its Hf–Cl bond", "lengths_at_its_top_Å": {"Hf–Cl, parting": 3.41}, "reaction_energy_eV": {"r²SCAN+rVV10": -2.28, "rev-vdW-DF2": -1.78, "optB88-vdW": -1.95, "spread": "0.50 eV (22%)"}, "vibrations": "from the clean face and estimated", "log10_prefactor_per_second_at_250_C": 13.1, "notes_on_the_results": {"doubts": ["By r²SCAN+rVV10 at 250 °C its product mostly falls back, so its rate rests on the assumed further step, and would be higher if that is quicker, as when its parts move apart on the metal or one of them desorbs.", "The search moved inhibitors by up to 1.6 Å across the face, and the energies include that. No barrier to those moves was calculated, so the layer may block more than this shows."]}}, "notes_on_the_results": {"doubts": ["The search moved inhibitors by up to 1.5 Å across the face, and the energies include that. No barrier to those moves was calculated, so the layer may block more than this shows.", "Other bonds changed too, or an inhibitor was pushed up, and the energies include that."]}}}, "comparison": {"about": "These are calculated steps on ideal slabs, and no forecast of whether or where a film grows, even where the methods agree. A rule that we built on such steps called 22 of 50 published cases of selective deposition rightly (44%), where always saying “no selectivity” gets 25. What follows comes from the same states as the rates above. The precursor's uptake is how often an empty site gains it for at least a second. Where the bound molecule stays that long, every collision is assumed to count, less any that a calculated saddle before that state turns back. Otherwise it's the collisions times the chance of its likeliest reaction that leaves its central atom there. It has a range where a product can fall back or carry that atom off, or where the whole molecule, if it ignored its neighbours, would fill most sites but leaves within a second, as the further step that uses that state up takes a second or no time. Where r²SCAN+rVV10 has a by-product leave within that second, its calculated exit is the further step, and gives no range. By our own criterion the inhibitor stays where a lone molecule takes the layer's form within 100 s at 100 Pa, and then can't return to the gas within a second. A form that loses an H to a metal, or an acidic one to a bare metallic nitride's N or a metal's adsorbed O (whose hop to the metal is assumed), stays instead unless it's over 0.2 eV uphill in free energy, with that H adsorbed or gone as H₂ at 0.1 Pa, and always where we lack the H's energy. The layer is then taken to be complete, unless heat removes one of its molecules, or takes one over the top of a scission on a metal (other than a β hydrogen's), within a second, which may only thin it, and the precursor then has no rate. Nor has it where a form that wouldn't last crosses such a top, or loses one of two fragments other than H, sooner than it returns to the gas. Otherwise, where no form stays the surface is taken to be clean, though a few molecules may still break there, and where only another form does, whose layer wasn't calculated, the precursor has no rate. A layer is full by our own cut-off on what a further molecule gains, and a missing molecule's site is as it was before the inhibitor came. Further bonds, cross-links and reactions of a molecule's leftover ligands are left out, and only a few sorts of loss were searched. A form that has given off a by-product is assumed not to return, though on a hydroxylated oxide it might, by taking a neighbouring OH's proton.", "the_inhibitor's_fate": {"Cu(111)": {"r²SCAN+rVV10": ["reacts too slowly to stay", "thins or decomposes", "thins or decomposes"], "rev-vdW-DF2": ["reacts too slowly to stay", "doesn't stay", "doesn't stay"], "optB88-vdW": ["reacts too slowly to stay", "reacts too slowly to stay", "doesn't stay"]}, "hydroxylated Si₃N₄": {"r²SCAN+rVV10": ["reacts too slowly to stay", "reacts too slowly to stay", "reacts too slowly to stay"], "rev-vdW-DF2": ["reacts too slowly to stay", "reacts too slowly to stay", "reacts too slowly to stay"], "optB88-vdW": ["reacts too slowly to stay", "reacts too slowly to stay", "reacts too slowly to stay"], "HSE06-D3(BJ)": ["reacts too slowly to stay", "reacts too slowly to stay", "reacts too slowly to stay"], "ωB97M-V": ["reacts too slowly to stay", "reacts too slowly to stay", "reacts too slowly to stay"]}}, "log10_of_the_precursor's_uptake_on_Cu(111)_over_that_on_hydroxylated Si₃N₄": {"without the inhibitor": {"r²SCAN+rVV10": ["-3.0 to 6.8", "-5.5 to 6.5", "-0.9 to 6.2"], "rev-vdW-DF2": ["-8.8 to 9.2", "-1.8 to 8.4", "-3.3 to 7.7"], "optB88-vdW": ["-8.1 to 6.5", "-9.6 to 6.2", "-4.6 to 6.0"], "spread": [5.8, 7.8, 3.7]}}, "at_250_C": {"the inhibitor": "By r²SCAN+rVV10, on Cu(111) the inhibitor thins or decomposes, and on hydroxylated Si₃N₄ it reacts too slowly to stay. On Cu(111) the layer's form lasts only if the H that it loses is carried off. On Cu(111) heat removes a better-held molecule of the layer in about 10^-5 s (C₂H₅O* → C₂H₄O + H*, +1.2 eV). What that leaves can differ from the calculated gap. On Cu(111) H₂O removes a better-held molecule of the layer in about 10^-2 s (C₂H₅O* + H₂O → EtOH + OH*, +0.5 eV). What that leaves can differ from the calculated gap. By rev-vdW-DF2, on Cu(111) it doesn't stay. By optB88-vdW, on Cu(111) it reacts too slowly to stay.", "without the inhibitor": "By r²SCAN+rVV10, on Cu(111) the precursor is taken up by reacting (HfCl₄ → HfCl₃* + Cl*), at about 10^-1 s⁻¹, or at about 10^4 s⁻¹ if that product, which can fall back, is used up at once. On hydroxylated Si₃N₄ the precursor is taken up by reacting (O–H* + HfCl₄ → O–HfCl₃* + HCl), at about 10^-2 s⁻¹, or at about 10^4 s⁻¹ if the whole molecule, which fills most sites but leaves within a second, is used up at once. On hydroxylated Si₃N₄ that reaction may have an easier way than the one that is given, so the rate may be too low. Its calculated uptake is left undecided between the two by all 3 methods."}}, "run_times": {"about": "Measured hours of all the calculations that this pair draws on, most of which other records share. A card is a GPU.", "programs": ["dft", "dft", "PET-MAD-S 1.6.0", "dft-python", "simple-dftd3 1.7"], "r²SCAN+rVV10": {"core_hours": 934.6}, "rev-vdW-DF2": {"core_hours": 184.55}, "optB88-vdW": {"core_hours": 175.22}, "HSE06-D3(BJ)": {"core_hours": 1.45, "card_hours": 0.08}, "ωB97M-V": {"core_hours": 5.67, "card_hours": 0.18}, "searches, and other runs": {"core_hours": 802.51, "card_hours": 0.27}}}